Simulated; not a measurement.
{"formula": "Ca3HfSi2O9", "space_group": "P2_1/c", "property": "Bader charges", "method": {"name": "r²SCAN, with Bader's analysis of the density", "program": "our DFT code", "known_error": "In our tests on over 100 crystals, our DFT code's and VASP's mean charges of an element differed by 0.01 e in the median, and by about 0.3 e at most, in perchlorates, where our DFT code's match a calculation with all the electrons."}, "notes": ["Sites are numbered by element in the order of the structure's list, and are given only where an element's atoms differ by 0.05 e or more.", "A Bader charge is not an oxidation state: in a salt it's usually smaller, and in an alloy it also counts how the atoms share the space.", "Our own script averages the atoms' charges, and gives any maximum of the density on a bond between two like atoms of a non-metal or metalloid to those atoms.", "The values leave out spin–orbit coupling.", "The remaining notes are on the crystal's structure and ground state.", "The gap in r²SCAN is typically 20 to 30% too narrow, by our tests."], "values": {"mean_charges_e": {"Ca": 1.63, "Hf": 2.72, "Si": 3.31, "O": -1.58}, "charges_of_unlike_sites_e": {"O1": -1.6, "O2": -1.41, "O3": -1.61, "O4": -1.63, "O5": -1.6, "O6": -1.42, "O7": -1.63, "O8": -1.63, "O9": -1.71}, "mean_basin_volumes_Å3": {"Ca": 12.0, "Hf": 10.1, "Si": 2.8, "O": 15.8}}, "structure": {"cell": {"a": 7.362, "b": 10.143, "c": 10.417, "beta": 91.27}, "sites": [["Ca", "4e", 0.1184, 0.1695, 0.0868], ["Ca", "4e", 0.3641, 0.0789, 0.3885], ["Ca", "4e", 0.3728, 0.6954, 0.4007], ["Hf", "4e", 0.1216, 0.562, 0.1156], ["Si", "4e", 0.1681, 0.6233, 0.6828], ["Si", "4e", 0.4011, 0.1366, 0.8077], ["O", "4e", 0.0853, 0.0035, 0.2549], ["O", "4e", 0.0929, 0.112, 0.5113], ["O", "4e", 0.1054, 0.7346, 0.2393], ["O", "4e", 0.1441, 0.6131, 0.5302], ["O", "4e", 0.3034, 0.0016, 0.7619], ["O", "4e", 0.3402, 0.6088, 0.0161], ["O", "4e", 0.3558, 0.2328, 0.2235], ["O", "4e", 0.3794, 0.1691, 0.9574], ["O", "4e", 0.384, 0.607, 0.728]], "relaxed_in": "r²SCAN", "starting_structure": "a calculated one from the Materials Project"}, "ground_state": {"method": "r²SCAN", "program": "our DFT code", "energy_above_hull_meV_per_atom": 0, "magnetic_order": "none"}, "run_times": {"this_property": ["Our DFT code, r²SCAN single point with Bader charges (60 atoms, 54 k-points): 42 s on 16 vCPUs (AMD EPYC)."]}}